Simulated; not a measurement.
{"formula": "C12H14N2NiO4", "space_group": "C2/c", "property": "surface energy and band edges", "of": {"face": "(1 1 -2)", "terminations": ["H, with H at 0.19 Å, H (out of C2ONH3) at 0.57 Å, C2H3 (out of C3H6) at 0.93 Å, COH (out of C3OH2) at 1.12 Å, NiO (out of NiCO) at 1.27 Å, CH at 1.49 Å, C2O at 1.64 Å, N at 1.79 Å, N at 1.90 Å, C2O at 2.06 Å, C (out of CH) at 2.24 Å, Ni (out of NiCO) at 2.46 Å, C3OH (out of C3OH2) at 2.57 Å, C2H4 (out of C3H6) at 2.75 Å, C2OH (out of C2ONH3) at 3.20 Å and H at 3.51 Å beneath it as cut", "NH2 (out of C2ONH3), with CH2 (out of C3H6) at 0.46 Å, H (out of C3OH2) at 0.68 Å, CO (out of NiCO) at 0.82 Å, H (out of CH) at 1.08 Å, C (out of NiCO) at 2.00 Å, C2H (out of C3OH2) at 2.11 Å, CH3 (out of C3H6) at 2.30 Å, C2ONH2 (out of C2ONH3) at 2.78 Å and H at 3.60 Å beneath it as cut"]}, "method": {"name": "r²SCAN+rVV10 on a slab", "program": "dft"}, "notes": ["The cut isn't flat, but goes round some atoms.", "The cut breaks 1.3 Ni–O (2.04 to 2.22 Å) and 1.3 N–Ni (2.04 Å) bonds per nm², besides 2.0 H···O (1.93 Å) hydrogen bonds, for the two new faces together.", "The slab's two sides differ, so its energy and stress are their means, and any pair of numbers is in the order of the terminations.", "The slab is bare and stoichiometric. A learned potential (PET-OMat) chose its cut.", "The remaining notes are on the crystal's structure and ground state.", "Without a U, the gap in r²SCAN+rVV10 of a compound with moments on an open d shell can be several times too narrow.", "r²SCAN+rVV10 can choose the wrong magnetic order, or give one to a crystal that really has none."], "caution": "Some of these results are doubtful; see the notes after them.", "values": {"mean_surface_energy_J_per_m2": null, "ionisation_energy_eV": null, "electron_affinity_eV": null}, "structure": {"cell": {"a": 19.021, "b": 6.708, "c": 10.21, "beta": 109.03}, "sites": [["N", "8f", 0.0027, 0.1675, 0.0916], ["H", "8f", 0.0261, 0.2668, 0.0411], ["H", "8f", 0.0312, 0.1112, 0.6878], ["H", "8f", 0.0953, -0.0003, 0.4592], ["H", "8f", 0.1036, 0.2328, 0.5446], ["H", "8f", 0.1071, 0.0523, 0.2074], ["H", "8f", 0.1636, 0.3064, 0.1329], ["H", "8f", 0.2188, 0.381, 0.761], ["Ni", "4e", 0, 0.3505, 0.25], ["C", "8f", 0.0549, 0.0022, 0.6344], ["C", "8f", 0.068, 0.1022, 0.5105], ["C", "8f", 0.1127, 0.4601, 0.8748], ["C", "8f", 0.1836, 0.3521, 0.9397], ["C", "8f", 0.2011, 0.2788, 0.0746], ["C", "8f", 0.2328, 0.3234, 0.8656], ["O", "8f", 0.0554, 0.4219, 0.9078], ["O", "8f", 0.1099, 0.4074, 0.2846]], "relaxed_in": "r²SCAN+rVV10", "starting_structure": "a measured one from the Crystallography Open Database", "slab": {"atoms": 330, "thickness_A": 20.3, "surface_cell": {"a": 10.08, "b": 15.25, "gamma": 80.6}}}, "ground_state": {"method": "r²SCAN+rVV10", "program": "dft", "energy_above_hull_meV_per_atom": 146, "magnetic_order": "antiferromagnetic"}, "notes_on_the_results": {"notes": ["As cut, the slab has an electric field inside, from a polar cut or from charge that passes between its sides, and it wasn't relaxed. Another termination of this face needn't have one. Such a field tilts a slab's levels, and makes its energy depend on its thickness. So its figures are unreliable, and none is given as a value."], "on_the_method": {"known_error": "None applies, since it gives no value."}}, "run_times": {"this_property": ["The learned potential PET-OMat, first guess at the structure, which DFT may not use (66 atoms): 26 s on 4 vCPUs (AMD EPYC).", "The learned potential PET-OMat, screening and relaxations of candidate slabs, 5 runs: from 10 s (at most 96 atoms) to 27 min (at most 200 atoms, 12 faces) on 16 vCPUs, summing to 42 min.", "r²SCAN+rVV10 relaxation in a fixed cell, 2 runs (3 k-points, spin-polarised, cell with vacuum, 8 steps): 1.8 min (198 atoms) and 7.2 min (330 atoms) on 16 vCPUs.", "r²SCAN+rVV10 single point, 12 runs (spin-polarised): from 23 s (66 atoms, 24 k-points) to 14 min (198 atoms, 30 k-points, cell with vacuum) on 16 vCPUs, summing to 45 min.", "r²SCAN+rVV10 single point, 2 runs (330 atoms, 24 k-points, spin-polarised, cell with vacuum): 23 to 36 min each on 32 vCPUs (Intel Xeon).", "r²SCAN+rVV10 single point with band energies, 2 runs (spin-polarised): 14 s (66 atoms, 15 k-points, bands at 1 k-point) and 5.9 min (330 atoms, 6 k-points, bands at 10 k-points, cell with vacuum) on 16 vCPUs (AMD EPYC).", "HSE06 single point with band energies (66 atoms, 15 k-points, bands at 4 k-points, spin-polarised): 3.9 min on 16 vCPUs (Intel Xeon).", "HSE06 single point (198 atoms, 2 k-points, spin-polarised, cell with vacuum): 5.6 min on 16 vCPUs (AMD EPYC).", "Together these used 62 vCPU-hours.", "These runs were for 4 cuts of its faces together."]}}